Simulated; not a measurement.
{"formula": "ErAgUS4", "space_group": "Imma", "property": "band gap", "method": {"name": "HSE06, without phonons or spin–orbit coupling", "program": "our DFT code", "known_error": "We have no test on such magnets, and in our tests on four magnetic dioxides of actinides HSE06 missed the measured gap by 0.3 eV on average."}, "notes": ["Real 4f levels can lie within the gap, and absorb light below it.", "HSE06 with spin–orbit coupling isn't set up here for magnets.", "Spin–orbit coupling, which is left out, splits a partly filled f shell, and may change this gap markedly.", "The remaining notes are on the crystal's structure and ground state.", "Er is calculated as trivalent, with its 4f electrons held in the core, so their moment and levels are left out. Its PAW file is pslibrary's, regenerated with an added f projector that was set by agreement with VASP.", "A partly filled 5f shell has several states in r²SCAN, and a calculation can end in one that is up to 0.1 eV per atom above the lowest, with another gap and another ranking of the magnetic orders.", "The ground state's moments on uranium are the spins alone, without the orbital moments that spin–orbit coupling brings. The real moments on uranium, and their order, may be quite different, or they may vanish.", "r²SCAN puts the filled 5f levels of uranium too high and the empty ones too low, which can close a gap, and then makes its magnetic order unreliable.", "The ground state's values with spin–orbit coupling are our DFT code's without it, plus the changes that VASP finds in r²SCAN, since our DFT code can't add it with our PAW files that hold 4f electrons in the core.", "r²SCAN+rVV10 can give a metal moments that are too large, or that the real one lacks, and can choose the wrong order."], "caution": "Some of these results are doubtful; see the notes after them.", "structure": {"cell": {"a": 7.75, "b": 8.087, "c": 11.088}, "sites": [["Ag", "4e", 0, 0.25, 0.6352], ["Er", "4c", 0.25, 0.25, 0.25], ["U", "4a", 0, 0, 0], ["S", "8h", 0, 0.0184, 0.2426], ["S", "8i", 0.2347, 0.25, 0.0066]], "relaxed_in": "r²SCAN+rVV10", "starting_structure": "a calculated one from the Alexandria database"}, "values": {"band_gap_eV": 1.97, "gap_type": "direct", "valence_top_at": "Γ", "conduction_bottom_at": "Γ", "least_direct_gap_eV": 1.97, "band_gap_with_spin_orbit_eV": null}, "ground_state": {"method": "r²SCAN+rVV10", "program": "our DFT code", "energy_above_hull_meV_per_atom": 33, "band_gap_eV": 0.0, "band_gap_with_spin_orbit_eV": 0.0, "magnetic_order_without_4f_moments": "ferromagnetic", "kind_of_order_is_decided_in_this_method": false}, "notes_on_the_results": {"notes": ["Both edges belong to the majority spin.", "HSE06's state is the lower of two that were found with the d or f orbitals filled differently, by 3 meV per atom.", "The structure was relaxed as a metal's, since r²SCAN+rVV10 leaves it no gap.", "The remaining notes are on the crystal's structure and ground state.", "The magnetic order is undecided, since the lowest states are too close to rank with confidence.", "The ground state's bands, in r²SCAN+rVV10, touch or overlap only slightly, and that functional can close a real gap.", "Spin–orbit coupling takes the ground state's density of states at the Fermi level from 0.09 to 0.15 per eV per atom."]}, "run_times": {"this_property": ["Our DFT code, HSE06 single point with band energies (14 atoms, 48 k-points, bands at 3 k-points, spin-polarised): 8.3 min on 16 vCPUs (Intel Xeon).", "Our DFT code, HSE06 single point with band energies (14 atoms, 48 k-points, bands at 3 k-points, spin-polarised): 11 min on 32 vCPUs (Intel Xeon).", "Our DFT code, PBEsol+U single point, 2 runs (14 atoms, 2×2×2 k-mesh, spin-polarised): 18 to 49 s each on 4 vCPUs (Intel Xeon).", "Our DFT code, PBEsol+U search for the lowest filling of the orbitals (14 atoms, 2×2×2 k-mesh, spin-polarised, light settings): 4.0 min on 4 vCPUs (Intel Xeon).", "Together these used 8.2 vCPU-hours."]}}